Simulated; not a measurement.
{"material": "amorphous Zr₀.₆Hf₀.₄O₂ on Si", "family": "amorphous insulators on silicon, germanium and other cubic channels", "design": {"channel": "Si", "host": "Zr", "guest": "Hf", "share": 0.4, "nitrogen": 0}, "what": "one periodic stack of amorphous Zr₀.₆Hf₀.₄O₂ and Si(001), with two interfaces", "formula": "Hf14Zr21O86Si88", "method": "A stack is periodic, with two abrupt interfaces on Si(001), and has no native oxide, interlayer, hydrogen or fixed charge. The insulator has just enough extra anions to take the electrons of the faces' cut bonds. The insulator was melted and quenched between the faces by the learned potential PET-MAD, with every mass set to 25 u, under restraints that keep the channel whole, its back bonds free of anions, the anions apart and the film unpolarised. Then r²SCAN relaxed it for up to about eight steps at one k-point, with the channel's inner planes held, and lined up the two sides by the potentials at their atoms. The insulator's edges are medians over 6 cells of the glass alone, which PET-MAD quenched and r²SCAN relaxed. They are from PBE0 with 1/ε∞ of exact exchange, in one snapshot of PET-MAD's zero-point and 300 K vibrations. The channel's edges are HSE06's at r²SCAN's lattice, with the valence edge raised as spin–orbit coupling raises r²SCAN's. The code is our DFT code, but for the channel's lattice and spin–orbit shift and the glass's ε∞, which are VASP's.", "check_against_measurements": {"summary": "This method failed its check, against internal photoemission from one group on 12 channels and photoemission from seven groups on silicon. Between channels, a change in the insulator's conduction edge over the channel's valence edge was 0.68 eV off (root mean square), where 0.5 was allowed and predicting no change gives 0.70. A change of insulator was 0.69 eV off for electrons, against 0.64, and 0.87 for holes, against 0.92. Without silica, both were about twice as far off as predicting no change. Against internal photoemission, the conduction edges of insulators other than silica lay 0.5 eV too low on silicon, on average, and 0.5 eV too high on germanium. Barriers for holes were 0.7 eV too high on average, and Al₂O₃'s and HfO₂'s on silicon 0.9 to 2.3 eV too high. Nine of the alloy channels weren't compared, SiGe among them. The channel's gap, which the barrier for electrons subtracts, is unchecked, as are the density, the permittivity and the bonds.", "properties": {}}, "caveats": ["The potential feels no long-range field, and it sets where the ions near the interface end up, and so the interface's dipole. Melting eight pairs again in r²SCAN moved their mean barriers by up to 0.7 eV, and the standard errors leave that out.", "A stack has a gap if r²SCAN gives it over 0.3 eV at its one k-point. The others are averaged in, and the mean is unsound if they are the majority.", "By our own rule, a cell is partly crystallised if its cations' strongest Bragg peak is over half a perfect crystal's. Glassy ones have 0.15 to 0.4 of it, and some lie between.", "The hybrid's gaps of these glasses can miss those of real films by about 2 eV either way. Silica's is 9.9 eV against a measured 8.9 (Afanas'ev and Stesmans, 2000)."], "why_null": "On silicon, melts by this potential put the conduction edges of Al₂O₃, AlN and ZrO₂ 0.9 to 1.7 eV below those from internal photoemission, so such melts' barriers are left null where the cations are mostly Al or mostly Zr.", "against_photoemission": "This very pair wasn't compared. In the check's ZrO₂ on Si, the insulator's conduction edge over the channel's valence edge is 0.57 eV below the median of 3 series of measurements (whose values span 1.0 eV), and the barrier for holes is 0.30 eV above the median of 3 series of measurements (whose values span 0.6 eV). This design may miss by another amount.", "this_stack": {"electron_barrier_ev": null, "hole_barrier_ev": null, "r2scan_gap_at_one_k_point_ev": 1.177}, "mean_of_all_stacks": {"electron_barrier_ev": null, "hole_barrier_ev": null, "percent_with_a_gap": 100.0}, "partly_crystallised": false, "strongest_bragg_peak_of_the_cations": 0.266, "mean_atom_of_the_channel_faces": {"bonds_to_insulator_anions": 2.0, "bonds_to_insulator_cations": 0.0, "bonds_along_the_face": 0.0, "share_with_under_four_bonds": 0.0}, "largest_force_left_ev_angstrom": 0.046, "quench_ps": 13.8, "structure_from_learned_potential": {"lattice_angstrom": [[10.88, 0.0, 0.0], [0.0, 10.88, 0.0], [0.0, 0.0, 29.651]], "sites_fractional": [["Si", 0.0246, 0.0281, 0.4611], ["Si", 0.2269, 0.2401, 0.4759], ["Si", 0.9871, 0.4882, 0.4624], ["Si", 0.2731, 0.776, 0.4621], ["Si", 0.4755, 0.9813, 0.4527], ["Si", 0.7823, 0.2789, 0.4609], ["Si", 0.5171, 0.5177, 0.4534], ["Si", 0.7213, 0.7214, 0.4558], ["Si", 0.1304, 0.3761, 0.4191], ["Si", 0.3647, 0.1359, 0.4173], ["Si", 0.1267, 0.8797, 0.4158], ["Si", 0.3718, 0.6302, 0.4129], ["Si", 0.6313, 0.3733, 0.4129], ["Si", 0.8804, 0.1304, 0.4146], ["Si", 0.6231, 0.8725, 0.411], ["Si", 0.8766, 0.6234, 0.4137], ["Si", 0.0061, 0.2543, 0.3686], ["Si", 0.2498, 0.0047, 0.3684], ["Si", 0.0013, 0.7526, 0.369], ["Si", 0.2487, 0.4992, 0.3691], ["Si", 0.4988, 0.2491, 0.3691], ["Si", 0.7529, 0.0025, 0.3685], ["Si", 0.4982, 0.7496, 0.3656], ["Si", 0.7525, 0.5, 0.3665], ["Si", 0.125, 0.125, 0.3211], ["Si", 0.375, 0.375, 0.3211], ["Si", 0.125, 0.625, 0.3211], ["Si", 0.375, 0.875, 0.3211], ["Si", 0.625, 0.125, 0.3211], ["Si", 0.875, 0.375, 0.3211], ["Si", 0.625, 0.625, 0.3211], ["Si", 0.875, 0.875, 0.3211], ["Si", 0.0, 0.0, 0.2752], ["Si", 0.25, 0.25, 0.2752], ["Si", 0.0, 0.5, 0.2752], ["Si", 0.25, 0.75, 0.2752], ["Si", 0.5, 0.0, 0.2752], ["Si", 0.75, 0.25, 0.2752], ["Si", 0.5, 0.5, 0.2752], ["Si", 0.75, 0.75, 0.2752], ["Si", 0.125, 0.375, 0.2293], ["Si", 0.375, 0.125, 0.2293], ["Si", 0.125, 0.875, 0.2293], ["Si", 0.375, 0.625, 0.2293], ["Si", 0.625, 0.375, 0.2293], ["Si", 0.875, 0.125, 0.2293], ["Si", 0.625, 0.875, 0.2293], ["Si", 0.875, 0.625, 0.2293], ["Si", 0.0, 0.25, 0.1835], ["Si", 0.25, 0.0, 0.1835], ["Si", 0.0, 0.75, 0.1835], ["Si", 0.25, 0.5, 0.1835], ["Si", 0.5, 0.25, 0.1835], ["Si", 0.75, 0.0, 0.1835], ["Si", 0.5, 0.75, 0.1835], ["Si", 0.75, 0.5, 0.1835], ["Si", 0.125, 0.125, 0.1376], ["Si", 0.375, 0.375, 0.1376], ["Si", 0.125, 0.625, 0.1376], ["Si", 0.375, 0.875, 0.1376], ["Si", 0.625, 0.125, 0.1376], ["Si", 0.875, 0.375, 0.1376], ["Si", 0.625, 0.625, 0.1376], ["Si", 0.875, 0.875, 0.1376], ["Si", 0.9976, 0.0038, 0.0906], ["Si", 0.2442, 0.256, 0.0927], ["Si", 0.9996, 0.5023, 0.0879], ["Si", 0.2491, 0.7524, 0.0898], ["Si", 0.4984, 0.0005, 0.0921], ["Si", 0.7511, 0.2518, 0.0895], ["Si", 0.503, 0.4985, 0.091], ["Si", 0.7591, 0.7433, 0.0927], ["Si", 0.1213, 0.3714, 0.0417], ["Si", 0.3735, 0.1349, 0.0493], ["Si", 0.128, 0.8859, 0.0439], ["Si", 0.3767, 0.6237, 0.0457], ["Si", 0.6338, 0.3816, 0.0422], ["Si", 0.8739, 0.1282, 0.0418], ["Si", 0.6295, 0.8681, 0.0517], ["Si", 0.8861, 0.6376, 0.0393], ["Si", 0.0171, 0.2273, 0.9912], ["Si", 0.2355, 0.0343, 0.0013], ["Si", 0.9874, 0.8012, 0.9914], ["Si", 0.2718, 0.4793, 0.0002], ["Si", 0.4798, 0.2725, 0.0023], ["Si", 0.7556, 0.978, 0.0034], ["Si", 0.5301, 0.7273, 0.0045], ["Si", 0.7414, 0.5297, 0.995], ["O", 0.8857, 0.2474, 0.8381], ["O", 0.0467, 0.0429, 0.6944], ["O", 0.2562, 0.2863, 0.5283], ["Zr", 0.622, 0.1247, 0.5454], ["Hf", 0.5487, 0.2896, 0.759], ["Zr", 0.1525, 0.1852, 0.7213], ["O", 0.9613, 0.7113, 0.5682], ["O", 0.2415, 0.4955, 0.5747], ["Zr", 0.6885, 0.0021, 0.7382], ["O", 0.0474, 0.5407, 0.5087], ["O", 0.684, 0.6646, 0.7804], ["O", 0.667, 0.6537, 0.8735], ["Hf", 0.3781, 0.9536, 0.7395], ["Hf", 0.2274, 0.6989, 0.6882], ["O", 0.8665, 0.3383, 0.674], ["O", 0.9085, 0.6056, 0.6767], ["O", 0.8823, 0.3849, 0.4749], ["Zr", 0.8075, 0.6916, 0.7255], ["O", 0.6316, 0.0544, 0.6763], ["O", 0.0477, 0.8069, 0.9408], ["O", 0.1262, 0.1245, 0.9812], ["O", 0.0185, 0.2911, 0.7465], ["O", 0.6837, 0.9293, 0.8044], ["O", 0.2186, 0.5312, 0.9531], ["Zr", 0.136, 0.6378, 0.5576], ["O", 0.0249, 0.4769, 0.6156], ["O", 0.2255, 0.7343, 0.5124], ["Hf", 0.8255, 0.0696, 0.8309], ["Hf", 0.8682, 0.5996, 0.6107], ["Hf", 0.852, 0.3404, 0.7809], ["O", 0.5317, 0.8791, 0.8805], ["O", 0.9004, 0.921, 0.6177], ["O", 0.202, 0.0269, 0.7576], ["O", 0.3735, 0.9089, 0.8074], ["O", 0.6181, 0.6196, 0.4709], ["O", 0.9207, 0.7027, 0.8642], ["Zr", 0.0365, 0.9263, 0.7663], ["Zr", 0.4162, 0.4173, 0.5592], ["Hf", 0.0058, 0.5913, 0.8189], ["O", 0.001, 0.2439, 0.5823], ["O", 0.5118, 0.2062, 0.9537], ["O", 0.1921, 0.5681, 0.8194], ["Zr", 0.493, 0.9986, 0.9355], ["O", 0.3084, 0.6924, 0.885], ["Hf", 0.2948, 0.7352, 0.8181], ["O", 0.9588, 0.2732, 0.9434], ["O", 0.1855, 0.9912, 0.6091], ["O", 0.7724, 0.4597, 0.5915], ["O", 0.1237, 0.13, 0.4792], ["O", 0.3555, 0.3329, 0.6276], ["O", 0.1896, 0.5185, 0.7002], ["O", 0.7411, 0.2219, 0.5092], ["O", 0.3014, 0.3357, 0.8878], ["Zr", 0.7587, 0.7716, 0.8342], ["O", 0.5369, 0.8571, 0.7341], ["O", 0.3242, 0.9889, 0.9608], ["O", 0.4826, 0.7938, 0.9578], ["Zr", 0.1504, 0.3351, 0.5973], ["O", 0.7322, 0.7288, 0.6151], ["O", 0.7742, 0.8625, 0.6986], ["O", 0.4046, 0.6193, 0.6757], ["O", 0.7123, 0.9609, 0.5644], ["O", 0.4824, 0.0603, 0.5919], ["Zr", 0.873, 0.3854, 0.8976], ["O", 0.5215, 0.8406, 0.6288], ["Zr", 0.8432, 0.2988, 0.6098], ["O", 0.5332, 0.3177, 0.6905], ["Zr", 0.6305, 0.4909, 0.8363], ["Hf", 0.0637, 0.912, 0.6489], ["O", 0.874, 0.016, 0.7647], ["O", 0.9428, 0.5137, 0.7569], ["O", 0.1593, 0.7343, 0.6252], ["O", 0.4583, 0.4786, 0.7463], ["O", 0.681, 0.3713, 0.8842], ["O", 0.4774, 0.5023, 0.8913], ["Zr", 0.479, 0.2968, 0.8906], ["Zr", 0.2307, 0.4988, 0.8871], ["O", 0.6627, 0.117, 0.857], ["O", 0.7792, 0.7724, 0.5022], ["O", 0.4704, 0.6557, 0.8178], ["O", 0.3818, 0.3803, 0.9871], ["O", 0.7102, 0.1715, 0.6106], ["Hf", 0.5079, 0.6592, 0.7473], ["O", 0.8337, 0.9168, 0.8739], ["O", 0.5389, 0.0494, 0.4948], ["O", 0.0746, 0.8014, 0.7109], ["O", 0.3006, 0.8728, 0.6825], ["O", 0.3851, 0.0871, 0.6745], ["O", 0.6829, 0.4162, 0.773], ["O", 0.3794, 0.8784, 0.4729], ["O", 0.813, 0.4858, 0.9499], ["Zr", 0.5185, 0.2013, 0.6384], ["O", 0.9665, 0.9673, 0.5068], ["O", 0.5059, 0.0904, 0.7651], ["O", 0.0401, 0.4774, 0.8764], ["O", 0.8647, 0.8875, 0.9847], ["O", 0.312, 0.2787, 0.7344], ["Hf", 0.3545, 0.4165, 0.6935], ["O", 0.5347, 0.2809, 0.5716], ["Zr", 0.3591, 0.9611, 0.6261], ["Zr", 0.0104, 0.4395, 0.6934], ["Hf", 0.5227, 0.0151, 0.8327], ["O", 0.5015, 0.5579, 0.5869], ["O", 0.6255, 0.6244, 0.9811], ["Hf", 0.0103, 0.8585, 0.8774], ["O", 0.449, 0.4517, 0.4953], ["O", 0.0157, 0.0049, 0.8335], ["O", 0.4315, 0.1063, 0.881], ["O", 0.643, 0.631, 0.6962], ["O", 0.839, 0.4821, 0.8325], ["O", 0.3227, 0.7318, 0.7498], ["O", 0.1114, 0.7935, 0.8206], ["Hf", 0.5563, 0.6631, 0.6355], ["Zr", 0.8679, 0.8682, 0.547], ["O", 0.5057, 0.3315, 0.8233], ["Zr", 0.492, 0.6881, 0.8983], ["Zr", 0.7039, 0.9268, 0.6329], ["O", 0.6597, 0.0093, 0.9634], ["O", 0.7231, 0.1927, 0.7628], ["O", 0.8998, 0.7627, 0.7811], ["O", 0.1346, 0.2995, 0.6654]]}, "structure_after_r2scan": {"lattice_angstrom": [[10.88, 0.0, 0.0], [0.0, 10.88, 0.0], [0.0, 0.0, 29.651]], "sites_fractional": [["Si", 0.0268, 0.0226, 0.4592], ["Si", 0.2273, 0.234, 0.4716], ["Si", 0.9873, 0.4814, 0.4604], ["Si", 0.2765, 0.7722, 0.4611], ["Si", 0.4771, 0.9747, 0.4503], ["Si", 0.7834, 0.273, 0.4638], ["Si", 0.5203, 0.5181, 0.4522], ["Si", 0.7208, 0.7213, 0.4546], ["Si", 0.1304, 0.3721, 0.4176], ["Si", 0.3675, 0.1325, 0.4168], ["Si", 0.1288, 0.8748, 0.4153], ["Si", 0.3732, 0.6274, 0.4123], ["Si", 0.6335, 0.3691, 0.4147], ["Si", 0.8783, 0.1263, 0.4157], ["Si", 0.6236, 0.8688, 0.4091], ["Si", 0.8772, 0.6219, 0.4142], ["Si", 0.0031, 0.2511, 0.3684], ["Si", 0.2497, 0.0032, 0.3679], ["Si", 0.0009, 0.7508, 0.3685], ["Si", 0.2483, 0.4981, 0.3683], ["Si", 0.4999, 0.2492, 0.369], ["Si", 0.7522, 0.0017, 0.3679], ["Si", 0.4969, 0.7475, 0.3645], ["Si", 0.7523, 0.4979, 0.367], ["Si", 0.125, 0.125, 0.3211], ["Si", 0.375, 0.375, 0.3211], ["Si", 0.125, 0.625, 0.3211], ["Si", 0.375, 0.875, 0.3211], ["Si", 0.625, 0.125, 0.3211], ["Si", 0.875, 0.375, 0.3211], ["Si", 0.625, 0.625, 0.3211], ["Si", 0.875, 0.875, 0.3211], ["Si", 0.0, 0.0, 0.2752], ["Si", 0.25, 0.25, 0.2752], ["Si", 0.0, 0.5, 0.2752], ["Si", 0.25, 0.75, 0.2752], ["Si", 0.5, 0.0, 0.2752], ["Si", 0.75, 0.25, 0.2752], ["Si", 0.5, 0.5, 0.2752], ["Si", 0.75, 0.75, 0.2752], ["Si", 0.125, 0.375, 0.2293], ["Si", 0.375, 0.125, 0.2293], ["Si", 0.125, 0.875, 0.2293], ["Si", 0.375, 0.625, 0.2293], ["Si", 0.625, 0.375, 0.2293], ["Si", 0.875, 0.125, 0.2293], ["Si", 0.625, 0.875, 0.2293], ["Si", 0.875, 0.625, 0.2293], ["Si", 0.0, 0.25, 0.1835], ["Si", 0.25, 0.0, 0.1835], ["Si", 0.0, 0.75, 0.1835], ["Si", 0.25, 0.5, 0.1835], ["Si", 0.5, 0.25, 0.1835], ["Si", 0.75, 0.0, 0.1835], ["Si", 0.5, 0.75, 0.1835], ["Si", 0.75, 0.5, 0.1835], ["Si", 0.125, 0.125, 0.1376], ["Si", 0.375, 0.375, 0.1376], ["Si", 0.125, 0.625, 0.1376], ["Si", 0.375, 0.875, 0.1376], ["Si", 0.625, 0.125, 0.1376], ["Si", 0.875, 0.375, 0.1376], ["Si", 0.625, 0.625, 0.1376], ["Si", 0.875, 0.875, 0.1376], ["Si", 0.9964, 0.0031, 0.0905], ["Si", 0.2434, 0.2556, 0.0929], ["Si", 0.9977, 0.5029, 0.0879], ["Si", 0.2477, 0.7521, 0.09], ["Si", 0.4976, 0.0003, 0.0925], ["Si", 0.7498, 0.2518, 0.0896], ["Si", 0.5019, 0.4979, 0.091], ["Si", 0.7581, 0.7437, 0.0926], ["Si", 0.1168, 0.3694, 0.0421], ["Si", 0.371, 0.1317, 0.0495], ["Si", 0.1247, 0.8828, 0.0435], ["Si", 0.3721, 0.6207, 0.0458], ["Si", 0.6295, 0.3783, 0.0416], ["Si", 0.869, 0.125, 0.042], ["Si", 0.6254, 0.8665, 0.0518], ["Si", 0.8819, 0.6357, 0.0382], ["Si", 0.0126, 0.2236, 0.9928], ["Si", 0.2313, 0.0329, 0.002], ["Si", 0.9814, 0.7997, 0.9918], ["Si", 0.2674, 0.4747, 0.0008], ["Si", 0.4744, 0.2691, 0.0022], ["Si", 0.7498, 0.975, 0.0031], ["Si", 0.5255, 0.7241, 0.0057], ["Si", 0.7348, 0.5264, 0.995], ["O", 0.8832, 0.2332, 0.8377], ["O", 0.0364, 0.0168, 0.6937], ["O", 0.2555, 0.2796, 0.5245], ["Zr", 0.6212, 0.109, 0.5446], ["Hf", 0.5499, 0.2711, 0.7595], ["Zr", 0.1351, 0.1662, 0.7168], ["O", 0.9625, 0.7008, 0.5638], ["O", 0.2438, 0.4824, 0.5736], ["Zr", 0.6853, 0.9769, 0.7361], ["O", 0.0537, 0.5294, 0.5065], ["O", 0.6765, 0.6433, 0.7805], ["O", 0.6596, 0.6437, 0.8728], ["Hf", 0.3736, 0.9432, 0.7365], ["Hf", 0.2232, 0.6744, 0.6876], ["O", 0.8623, 0.3295, 0.6609], ["O", 0.9027, 0.5856, 0.6731], ["O", 0.8828, 0.3808, 0.476], ["Zr", 0.8037, 0.6587, 0.7255], ["O", 0.6417, 0.0288, 0.6732], ["O", 0.0408, 0.8029, 0.9406], ["O", 0.1231, 0.1237, 0.9814], ["O", 0.0009, 0.2742, 0.7414], ["O", 0.6735, 0.9074, 0.8027], ["O", 0.2121, 0.5258, 0.9535], ["Zr", 0.1388, 0.6243, 0.555], ["O", 0.0264, 0.4664, 0.6098], ["O", 0.2303, 0.7252, 0.5114], ["Hf", 0.8207, 0.0574, 0.8274], ["Hf", 0.8723, 0.5865, 0.6056], ["Hf", 0.8478, 0.3264, 0.7814], ["O", 0.5204, 0.8653, 0.8808], ["O", 0.9015, 0.8898, 0.6184], ["O", 0.1962, 0.009, 0.7544], ["O", 0.3685, 0.8918, 0.8047], ["O", 0.6187, 0.6203, 0.4714], ["O", 0.9186, 0.6905, 0.8645], ["Zr", 0.0343, 0.9064, 0.7649], ["Zr", 0.4111, 0.4006, 0.5549], ["Hf", 0.9977, 0.5787, 0.818], ["O", 0.9998, 0.233, 0.574], ["O", 0.5039, 0.2013, 0.9533], ["O", 0.1829, 0.5553, 0.8196], ["Zr", 0.4864, 0.9919, 0.9359], ["O", 0.3075, 0.6783, 0.8843], ["Hf", 0.2922, 0.7188, 0.8173], ["O", 0.9519, 0.2685, 0.945], ["O", 0.1854, 0.97, 0.609], ["O", 0.7765, 0.4567, 0.5798], ["O", 0.1254, 0.1245, 0.4771], ["O", 0.353, 0.3117, 0.6272], ["O", 0.1817, 0.4935, 0.6957], ["O", 0.7491, 0.2193, 0.5147], ["O", 0.2928, 0.3277, 0.8875], ["Zr", 0.7555, 0.756, 0.8329], ["O", 0.5261, 0.8355, 0.7318], ["O", 0.3176, 0.9865, 0.9605], ["O", 0.4746, 0.79, 0.959], ["Zr", 0.1458, 0.3206, 0.5926], ["O", 0.7269, 0.7026, 0.615], ["O", 0.7682, 0.8311, 0.6997], ["O", 0.3999, 0.5974, 0.6753], ["O", 0.7213, 0.9556, 0.568], ["O", 0.4852, 0.0366, 0.5917], ["Zr", 0.8656, 0.3764, 0.8986], ["O", 0.5171, 0.8133, 0.6275], ["Zr", 0.8355, 0.2912, 0.596], ["O", 0.5251, 0.289, 0.6915], ["Zr", 0.6221, 0.4801, 0.8356], ["Hf", 0.0654, 0.8865, 0.6483], ["O", 0.8676, 0.9888, 0.7626], ["O", 0.933, 0.4976, 0.754], ["O", 0.1564, 0.7147, 0.6245], ["O", 0.4528, 0.4544, 0.7452], ["O", 0.6756, 0.3584, 0.8824], ["O", 0.4764, 0.4909, 0.8919], ["Zr", 0.4696, 0.2884, 0.8902], ["Zr", 0.2202, 0.4897, 0.8879], ["O", 0.6592, 0.0964, 0.8546], ["O", 0.7755, 0.7795, 0.5008], ["O", 0.4632, 0.632, 0.8155], ["O", 0.3766, 0.3765, 0.9863], ["O", 0.6936, 0.1821, 0.6089], ["Hf", 0.5002, 0.638, 0.7461], ["O", 0.829, 0.9035, 0.8708], ["O", 0.5513, 0.0397, 0.4911], ["O", 0.0724, 0.7774, 0.7109], ["O", 0.2951, 0.8516, 0.6818], ["O", 0.3904, 0.0613, 0.6738], ["O", 0.6795, 0.399, 0.7724], ["O", 0.3813, 0.8757, 0.4733], ["O", 0.8022, 0.4801, 0.949], ["Zr", 0.5108, 0.1863, 0.6353], ["O", 0.9728, 0.9632, 0.5061], ["O", 0.5048, 0.0728, 0.7636], ["O", 0.032, 0.4667, 0.8769], ["O", 0.8597, 0.8865, 0.9838], ["O", 0.2922, 0.2571, 0.7308], ["Hf", 0.3493, 0.3932, 0.6926], ["O", 0.5135, 0.2535, 0.5651], ["Zr", 0.3602, 0.9366, 0.6249], ["Zr", 0.9993, 0.4194, 0.6883], ["Hf", 0.5161, 0.9973, 0.8322], ["O", 0.5066, 0.5242, 0.5892], ["O", 0.6189, 0.6218, 0.9797], ["Hf", 0.0054, 0.8484, 0.8764], ["O", 0.4495, 0.4536, 0.4941], ["O", 0.0106, 0.9916, 0.8307], ["O", 0.4302, 0.0962, 0.8798], ["O", 0.6385, 0.6031, 0.6963], ["O", 0.8342, 0.4712, 0.8318], ["O", 0.3132, 0.7013, 0.7493], ["O", 0.1091, 0.7819, 0.8196], ["Hf", 0.5538, 0.6359, 0.6356], ["Zr", 0.8745, 0.8628, 0.5452], ["O", 0.4988, 0.3179, 0.8224], ["Zr", 0.4892, 0.6772, 0.9016], ["Zr", 0.7034, 0.8922, 0.6328], ["O", 0.6548, 0.0058, 0.9624], ["O", 0.7253, 0.1726, 0.7649], ["O", 0.8957, 0.736, 0.781], ["O", 0.1197, 0.2739, 0.66]]}, "definitions": "The barrier for holes is the channel's valence edge less the insulator's, and that for electrons is the insulator's conduction edge less the channel's. By our own rule, the glass's valence edge passes over one filled level for every 20 anions, which in oxides usually puts it 0.2 to 0.7 eV under the highest, and with nitrogen can put it further. Its conduction edge passes over up to as many empty levels that are spread over fewer than ten atoms.", "run_times": ["r²SCAN and HSE06 on the channel's crystal in our DFT code (8 atoms): 26 s on 16 vCPUs (Intel Xeon).", "melt, quench and vibrations of the glass with PET-MAD, 6 runs (99 atoms): 1,718 to 1,877 s each on 4 vCPUs (AMD EPYC).", "r²SCAN relaxation of the glass in our DFT code, 6 runs (99 atoms): 141 to 843 s each on 16 vCPUs (AMD EPYC, Intel Xeon).", "levels of the glass in our DFT code, once with HSE06 and twice with dielectric-dependent PBE0, 6 runs (99 atoms): 269 to 452 s each on 16 vCPUs (AMD EPYC).", "melt and quench of the insulator on the channel with PET-MAD, 10 runs (209 atoms): 572 to 1,321 s each on 16 vCPUs (AMD EPYC, Intel Xeon).", "r²SCAN relaxation of the stack in our DFT code, 10 runs (209 atoms): 107 to 210 s each on 16 vCPUs (AMD EPYC, Intel Xeon)."]}